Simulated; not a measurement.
{"formula": "La4Ge2C", "space_group": "Cmce", "property": "orbital make-up of the electronic states", "method": {"name": "r²SCAN, with Löwdin's projections of the states", "program": "our DFT code", "known_error": "In our tests on 61 crystals, our DFT code and VASP agreed within 0.05 eV on a centre and 1 point on a share nine times in ten, but another choice of orbitals often changes a share by 10 to 60% of itself, and typically moves a centre by 0.1 eV, or by 0.3 for an early metal's d and 0.7 for a metal's p."}, "notes": ["Our DFT code projects the states on free atoms' orbitals, made orthogonal by Löwdin's method, and our own script averages over energy, so counts and shares are approximate.", "A shell's centre is the mean energy of the middle 80% of its filled states, over all its element's atoms, and its marks are the means around their 10% and 90% points. Its count includes its share of the bonds, so a formally empty shell has one too.", "Energies are from the Fermi level, and states are counted down to −12 eV, or −17 for La 5d, Ge 4s, Ge 4p and C 2p. A shell may have gaps between its marks, so its centre is a mean and needn't be a level. Weight in a distant band can pull a mark far out, and the centre too.", "Densities of states are of both spins, and are converged to about 5%, except beside narrow peaks and in dips. Those at the Fermi level are averaged over about 0.1 eV, so beside a steep edge they take in its tail.", "The rest of the states lies in shells that aren't named, such as most elements' outer s, or in no orbital, as between the atoms. Most metals' empty p shells aren't projected on, so their neighbours' counts and shares take in part of that weight.", "The d shell of La is wide enough to take in part of the neighbours' states, so its weight in the filled states and at the Fermi level can be too high.", "The f shell of La is empty in the free atom, so its count is mixed in from other states, and its weight in the filled states and at the Fermi level depends much on the projection."], "caution": "The crystal's structure or ground state is in some doubt; see the notes after the results.", "structure": {"cell": {"a": 6.975, "b": 15.509, "c": 7.497}, "sites": [["La", "8e", 0.25, 0.0241, 0.25], ["La", "8f", 0, 0.1718, 0.9295], ["Ge", "8f", 0, 0.135, 0.5351], ["C", "4a", 0, 0, 0]], "relaxed_in": "r²SCAN", "starting_structure": "a calculated one from the Alexandria database"}, "values": {"filled_shells": {"La 5d": {"electrons_per_atom": 1.9, "centre_eV": null, "lower_mark_eV": null, "upper_mark_eV": -0.6}, "La 4f": {"electrons_per_atom": 0.2, "centre_eV": -1.14, "lower_mark_eV": -4.2, "upper_mark_eV": -0.4}, "Ge 4s": {"electrons_per_atom": 1.4, "centre_eV": -7.47, "lower_mark_eV": -7.8, "upper_mark_eV": -7.2}, "Ge 4p": {"electrons_per_atom": 3.1, "centre_eV": -1.28, "lower_mark_eV": -2.3, "upper_mark_eV": -0.5}, "C 2p": {"electrons_per_atom": 3.1, "centre_eV": -1.58, "lower_mark_eV": -2.8, "upper_mark_eV": -0.4}}, "states_at_the_fermi_level_per_eV_per_atom": 0.077, "mean_states_per_eV_per_atom_in_ranges_from_the_fermi_level": {"−1.5 to 0 eV": 0.98, "−0.3 to 0 eV": 0.22, "0 to 0.3 eV": 0.13, "0 to 1.5 eV": 0.68}, "shares_at_the_fermi_level_percent": {"La 5d": 51, "C 2p": 21, "Ge 4p": 13, "La 4f": 9, "the rest": 6}, "states_at_the_fermi_level_per_eV_per_atom_of_its_element": {"La 5d": 0.069, "La 4f": 0.012, "Ge 4s": 0.0, "Ge 4p": 0.034, "C 2p": 0.11}}, "ground_state": {"method": "r²SCAN", "program": "our DFT code", "energy_above_hull_meV_per_atom": 91, "magnetic_order": "none"}, "notes_on_the_results": {"notes": ["Part of La 5d lies far down, among the s bands, which pull its lower mark down to −7.2 eV, and can pull its centre too, which comes out at −1.98 eV, so neither is given as a value.", "Within 1.5 eV of the Fermi level the density of states, per eV and atom and averaged over about 0.1 eV, is highest (1.46) at −1.35 eV. It stays above half of that from −1.78 to −0.33 eV, which reaches beyond those 1.5 eV. Within 1.5 eV of the Fermi level it is lowest (0.066) at +0.05 eV.", "The remaining notes are on the crystal's structure and ground state.", "The ground state's bands, in r²SCAN, touch or overlap only slightly, and that functional can close a real gap."]}, "run_times": {"this_property": ["Our DFT code, r²SCAN single point with density of states (14 atoms, 180 k-points, 1,089-point k-mesh for the density of states): 85 s on 16 vCPUs (Intel Xeon)."]}}